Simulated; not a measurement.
{"formula": "Mg3Ni2Ga", "space_group": "Fd-3m", "property": "shifts of the vibrations at Γ with pressure", "method": {"name": "harmonic modes at Γ, from force constants by perturbation theory in r²SCAN, in cells with 2% less and more volume, with the shape and atoms relaxed", "program": "The DFT code, with our own scripts for the modes and their slopes", "known_error": "In our only test on a metal, Sb, the slope was nearly twice the measured one, while in 14 insulators without moments, half of 62 measured slopes, all under 10 cm⁻¹ per GPa, were met within 0.4."}, "notes": ["A Grüneisen parameter is −d ln ν/d ln V, and a slope is that times the frequency over the bulk modulus, both at zero pressure and 0 K.", "In our tests, two codes' Grüneisen parameters differed by up to 0.15 for lines above 170 cm⁻¹, and mostly by up to 0.4 for those from 90 to 150, and none under 90 was compared. For a line near 90 cm⁻¹ that pressure softens fast, they were −5.9 and −4.4.", "In our tests on 20 non-magnetic metals in r²SCAN, 1.5 times the k-points along each axis changed the highest line's Grüneisen parameter by 3% or less in 18, and by 10 and 14% in the other two.", "The k-points can move a metal's low modes far: in our tests a denser mesh raised one by half in one metal, and made a large imaginary one real in another."], "caution": "Some of these results are doubtful; see the notes after them.", "structure": {"origin_choice": 2, "cell": {"a": 11.414}, "sites": [["Mg", "48f", 0.4293, 0.125, 0.125], ["Ni", "32e", 0.2057, 0.2057, 0.2057], ["Ga", "16c", 0, 0, 0]], "relaxed_in": "r²SCAN", "starting_structure": "a measured one from the Crystallography Open Database"}, "values": {"highest_mode_slope_cm-1_per_GPa": 5.3, "highest_mode_gruneisen_parameter": 1.52, "least_gruneisen_parameter_of_modes_from_50_cm-1": 0.9, "modes": [{"frequency_cm-1": 116, "symmetry": "Eu", "allowed_in": "neither Raman nor infrared", "gruneisen_parameter": 0.9, "slope_cm-1_per_GPa": 1.1, "kinetic_energy_and_motion": "Ga 68%, Mg 20%"}, {"frequency_cm-1": 121, "symmetry": "T2u", "allowed_in": "neither Raman nor infrared", "gruneisen_parameter": 1.0, "slope_cm-1_per_GPa": 1.4, "kinetic_energy_and_motion": "Ga 67%, Ni 31%"}, {"frequency_cm-1": 124, "symmetry": "T1u", "allowed_in": "infrared", "gruneisen_parameter": 1.3, "slope_cm-1_per_GPa": 1.9, "kinetic_energy_and_motion": "Ni 47%, Ga 44%"}, {"frequency_cm-1": 138, "symmetry": "T2g", "allowed_in": "Raman", "gruneisen_parameter": 1.3, "slope_cm-1_per_GPa": 2.1, "kinetic_energy_and_motion": "Ni 94%"}, {"frequency_cm-1": 151, "symmetry": "A2u", "allowed_in": "neither Raman nor infrared", "gruneisen_parameter": 1.4, "slope_cm-1_per_GPa": 2.5, "kinetic_energy_and_motion": "Ni 57%, Ga 42%"}, {"frequency_cm-1": 156, "symmetry": "T1g", "allowed_in": "neither Raman nor infrared", "gruneisen_parameter": 1.7, "slope_cm-1_per_GPa": 3.0, "kinetic_energy_and_motion": "Ni 92%"}, {"frequency_cm-1": 160, "symmetry": "Eg", "allowed_in": "Raman", "gruneisen_parameter": 1.5, "slope_cm-1_per_GPa": 2.7, "kinetic_energy_and_motion": "Ni 68%, Mg 32%"}, {"frequency_cm-1": 162, "symmetry": "T1g", "allowed_in": "neither Raman nor infrared", "gruneisen_parameter": 1.0, "slope_cm-1_per_GPa": 1.9, "kinetic_energy_and_motion": "Mg 95%"}, {"frequency_cm-1": 172, "symmetry": "T1u", "allowed_in": "infrared", "gruneisen_parameter": 1.54, "slope_cm-1_per_GPa": 3.0, "kinetic_energy_and_motion": "Ni 59%, Ga 32%"}, {"frequency_cm-1": 177, "symmetry": "T1u", "allowed_in": "infrared", "gruneisen_parameter": 1.25, "slope_cm-1_per_GPa": 2.6, "kinetic_energy_and_motion": "Mg 67%, Ga 28%"}, {"frequency_cm-1": 184, "symmetry": "T2u", "allowed_in": "neither Raman nor infrared", "gruneisen_parameter": 1.64, "slope_cm-1_per_GPa": 3.5, "kinetic_energy_and_motion": "Ni 59%, Mg 21%, Ga 20%"}, {"frequency_cm-1": 185, "symmetry": "Eu", "allowed_in": "neither Raman nor infrared", "gruneisen_parameter": 1.16, "slope_cm-1_per_GPa": 2.5, "kinetic_energy_and_motion": "Ni 57%, Mg 43%"}, {"frequency_cm-1": 188, "symmetry": "Eg", "allowed_in": "Raman", "gruneisen_parameter": 1.77, "slope_cm-1_per_GPa": 3.8, "kinetic_energy_and_motion": "Mg 68%, Ni 32%"}, {"frequency_cm-1": 193, "symmetry": "T2g", "allowed_in": "Raman", "gruneisen_parameter": 1.44, "slope_cm-1_per_GPa": 3.2, "kinetic_energy_and_motion": "Ni 75%, Mg 25%"}, {"frequency_cm-1": 198, "symmetry": "A1g", "allowed_in": "Raman", "gruneisen_parameter": 1.32, "slope_cm-1_per_GPa": 3.0, "kinetic_energy_and_motion": "Ni 99%"}, {"frequency_cm-1": 202, "symmetry": "T2g", "allowed_in": "Raman", "gruneisen_parameter": 1.7, "slope_cm-1_per_GPa": 4.0, "kinetic_energy_and_motion": "Mg 72%, Ni 28%"}, {"frequency_cm-1": 230, "symmetry": "Eu", "allowed_in": "neither Raman nor infrared", "gruneisen_parameter": 1.73, "slope_cm-1_per_GPa": 4.6, "kinetic_energy_and_motion": "Mg 37%, Ga 32%, Ni 31%"}, {"frequency_cm-1": 233, "symmetry": "T1u", "allowed_in": "infrared", "gruneisen_parameter": 1.9, "slope_cm-1_per_GPa": 5.1, "kinetic_energy_and_motion": "Mg 84%"}, {"frequency_cm-1": 234, "symmetry": "A2u", "allowed_in": "neither Raman nor infrared", "gruneisen_parameter": 1.84, "slope_cm-1_per_GPa": 5.0, "kinetic_energy_and_motion": "Ni 35%, Ga 35%, Mg 30%"}, {"frequency_cm-1": 234, "symmetry": "T1g", "allowed_in": "neither Raman nor infrared", "gruneisen_parameter": 1.86, "slope_cm-1_per_GPa": 5.0, "kinetic_energy_and_motion": "Mg 97%"}, {"frequency_cm-1": 246, "symmetry": "T2u", "allowed_in": "neither Raman nor infrared", "gruneisen_parameter": 1.42, "slope_cm-1_per_GPa": 4.0, "kinetic_energy_and_motion": "Mg 80%"}, {"frequency_cm-1": 255, "symmetry": "T1u", "allowed_in": "infrared", "gruneisen_parameter": 1.75, "slope_cm-1_per_GPa": 5.1, "kinetic_energy_and_motion": "Ga 55%, Ni 35%"}, {"frequency_cm-1": 256, "symmetry": "A1g", "allowed_in": "Raman", "gruneisen_parameter": 1.87, "slope_cm-1_per_GPa": 5.5, "kinetic_energy_and_motion": "Mg 99%"}, {"frequency_cm-1": 264, "symmetry": "T2g", "allowed_in": "Raman", "gruneisen_parameter": 1.53, "slope_cm-1_per_GPa": 4.7, "kinetic_energy_and_motion": "Mg 98%"}, {"frequency_cm-1": 270, "symmetry": "A2u", "allowed_in": "neither Raman nor infrared", "gruneisen_parameter": 1.57, "slope_cm-1_per_GPa": 4.9, "kinetic_energy_and_motion": "Mg 69%, Ga 23%"}, {"frequency_cm-1": 276, "symmetry": "T1u", "allowed_in": "infrared", "gruneisen_parameter": 1.66, "slope_cm-1_per_GPa": 5.3, "kinetic_energy_and_motion": "Mg 93%"}, {"frequency_cm-1": 302, "symmetry": "T2u", "allowed_in": "neither Raman nor infrared", "gruneisen_parameter": 1.34, "slope_cm-1_per_GPa": 4.7, "kinetic_energy_and_motion": "Mg 97%"}, {"frequency_cm-1": 303, "symmetry": "T2g", "allowed_in": "Raman", "gruneisen_parameter": 1.52, "slope_cm-1_per_GPa": 5.3, "kinetic_energy_and_motion": "Mg 99%"}], "bulk_modulus_GPa": 87}, "ground_state": {"method": "r²SCAN", "program": "dft", "energy_above_hull_meV_per_atom": 0, "magnetic_order": "none"}, "notes_on_the_results": {"notes": ["If it's really a metal, free electrons largely hide the infrared lines.", "A separate calculation of its harmonic spectrum, by frozen waves, found no imaginary mode at its own wavevectors."]}, "run_times": {"this_property": ["r²SCAN relaxation in a fixed cell, 3 runs (24 atoms, 6×6×6 k-mesh): from 14 s to 51 s (both of those: 4 steps) on 16 vCPUs, summing to 93 s.", "r²SCAN DFPT Γ-point phonons with their ground state, 3 runs (24 atoms, 6×6×6 k-mesh): 35 to 73 min each on 16 vCPUs, summing to 2.8 h.", "Together these used 46 vCPU-hours."]}}